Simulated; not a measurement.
{"formula": "NiWO4", "space_group": "P2/c", "property": "the optical frequencies, with the atoms that move in each", "method": {"name": "lattice dynamics at Γ, starting from the crystal as relaxed in MS2", "program": "VASP 6.6.1", "run_in": "MS2", "as_run": ["VASP calculated the vibrations at Γ from displacements in MS2, for the relaxed crystal, in its magnetic order."], "in_general": "The harmonic frequencies at the zone centre of the primitive cell are calculated in the ground state's own method and magnetic order, for a metal or an insulator. They leave out the longitudinal shift, anharmonicity and the rest of the zone, so they can't show that a crystal is stable. Against 15 or more crystals' measurements, r²SCAN's and HSE06's highest frequency was typically 2 or 3% off, more if soft. Our DFT code gives the force constants, or VASP the forces on displaced atoms, from which our own scripts take them. The scripts impose the crystal's symmetry and the acoustic sum rule, and find the modes."}, "notes": ["VASP calculated the vibrations at Γ from displacements in MS2, for the relaxed crystal, in its magnetic order."], "structure": {"cell": {"a": 4.576, "b": 5.65, "c": 4.895, "beta": 89.93}, "sites": [["Ni", "2e", 0, 0.1564, 0.25], ["W", "2f", 0.5, 0.6787, 0.25], ["O", "4g", 0.2403, 0.1216, 0.5951], ["O", "4g", 0.2784, 0.3918, 0.0699]], "relaxed_in": "MS2", "starting_structure": "a measured one from the Crystallography Open Database"}, "values": {"lowest_optical_vibration_at_Γ_in_cm⁻¹": 99, "highest_vibration_at_Γ_without_the_longitudinal_shift_in_cm⁻¹": 865}, "notes_on_the_results": {"notes": ["Optical vibrations at Γ in cm⁻¹, each with the element that has the largest share of its kinetic energy: 99 (88% W), 147 (67% W), 174 (45% Ni), 182 (48% Ni), 201 (65% Ni), 216 (72% O), 218 (47% Ni), 228 (71% Ni), 229 (76% Ni), 261 (60% O), 275 (86% O), 296 (45% Ni), 312 (98% O), 317 (66% O), 327 (90% O), 329 (88% O), 345 (97% O), 365 (98% O), 385 (91% O), 416 (98% O), 447 (99% O), 457 (97% O), 505 (97% O), 505 (99% O), 546 (99% O), 552 (88% O), 661 (97% O), 668 (97% O), 684 (97% O), 734 (91% O), 765 (93% O), 844 (99% O), 865 (97% O). In a polar crystal these are the transverse frequencies.", "Each element's frequency in cm⁻¹, if one of its atoms moved in every primitive cell, all in step, with the other atoms held, as a root mean square over sites and directions: Ni 225, W 243 and O 514. The root mean square of all the frequencies at Γ, with the three acoustic ones as zero, is 441 cm⁻¹."]}, "run_times": {"this_calculation": ["VASP, MS2 forces in one displaced cell for Γ phonons, 20 runs (24 atoms, 75 k-points, spin-polarised): 23 to 57 min each on 16 vCPUs, summing to 13 h."]}}